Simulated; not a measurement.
{"formula": "Li2IrO3", "space_group": "C2/m", "property": "the elastic constants, and the bulk, shear and Young's moduli, in a hybrid", "method": {"name": "small strains in a hybrid, starting from the crystal as relaxed in PBE0", "program": "dft", "run_in": "PBE0", "as_run": ["The DFT code strained the relaxed crystal in PBE0. Its stresses aren't corrected for its coarse k-mesh, since we make no such correction for a magnetic insulator."], "in_general": "The crystal is strained slightly along each independent direction, in the hybrid that relaxed it and its own magnetic order. Each cell's atoms are relaxed on a coarse k-mesh, and r²SCAN's change of stress on a fine one corrects for that, except in a magnetic or correlated insulator, or where a strain nearly closes r²SCAN's gap. The moduli are Hill's means at 0 K. The DFT code relaxes the crystal and each strained cell's atoms, and gives the stresses. Our own scripts combine them and fit the constants."}, "notes": ["The DFT code strained the relaxed crystal in PBE0. Its stresses aren't corrected for its coarse k-mesh, since we make no such correction for a magnetic insulator."], "values": {"bulk_modulus_in_GPa": 101, "shear_modulus_in_GPa": 49, "Young's_modulus_in_GPa": 127}, "structure": {"cell": {"a": 5.177, "b": 8.805, "c": 5.113, "beta": 110.24}, "sites": [["Li", "2a", 0, 0, 0], ["Li", "2d", 0, 0.5, 0.5], ["Li", "4g", 0, 0.341, 0], ["Ir", "4h", 0, 0.1664, 0.5], ["O", "4i", 0.2363, 0, 0.7374], ["O", "8j", 0.2489, 0.1739, 0.2706]], "relaxed_in": "PBE0", "starting_structure": "a calculated one from the Open Quantum Materials Database"}, "notes_on_the_results": {"notes": ["Elastic constants in GPa (atoms relaxed under strains of about 1%, x along a and y in the plane of a and b, averaged over magnetic domains): C₁₁ = 167, C₁₂ = 70.8, C₁₃ = 61.7, C₂₂ = 167, C₂₃ = 64.9, C₃₃ = 187, C₄₄ = 45.4, C₅₅ = 42.7, C₆₆ = 60.4, C₁₅ = 20.5, C₂₅ = −8.6, C₃₅ = 7.7, C₄₆ = −11.0.", "A polycrystal, by Hill's mean: bulk modulus 101 GPa, shear modulus 49.0 GPa, Young's modulus 127 GPa, Poisson's ratio 0.29."]}, "run_times": {"this_calculation": ["PBE0 relaxation in a fixed cell for the elastic constants, 13 runs (24 atoms, 50 k-points, spin-polarised): from 24 min (7 steps) to 54 min (9 steps) on 16 vCPUs, summing to 8.0 h."]}}